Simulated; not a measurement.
{"formula": "Hf4ZnGa10Al", "space_group": "P4mm", "property": "electric field gradients and quadrupole couplings", "method": {"name": "r²SCAN", "program": "dft", "known_error": "In our tests on 74 crystals, 83 quadrupole couplings of various elements lay typically 10% from the measured ones, and within 25% four times in five, though small ones can be far off."}, "notes": ["The gradients are for atoms at rest. Vzz is the tensor's principal value of largest size. A coupling is the size of eQVzz/h, for the isotope's tabulated quadrupole moment Q (Stone, IAEA, INDC(NDS)-0833, 2021). A site's number counts its element's sites in the structure's order.", "Spin–orbit coupling is left out, which can move the gradients at and beside Hf. In our tests it moved some heavy elements' by next to nothing, and Bi's in Bi₂Se₃ by over half."], "caution": "Some of these results are doubtful; see the notes after them.", "structure": {"cell": {"a": 3.942, "c": 17.108}, "sites": [["Hf", "1a", 0, 0, 0], ["Hf", "1a", 0, 0, 0.2357], ["Hf", "1b", 0.5, 0.5, 0.5007], ["Hf", "1b", 0.5, 0.5, 0.7364], ["Zn", "1a", 0, 0, 0.4955], ["Ga", "1a", 0, 0, 0.7388], ["Ga", "1b", 0.5, 0.5, 0.2473], ["Ga", "2c", 0.5, 0, 0.1175], ["Ga", "2c", 0.5, 0, 0.373], ["Ga", "2c", 0.5, 0, 0.6157], ["Ga", "2c", 0.5, 0, 0.8696], ["Al", "1b", 0.5, 0.5, 0.9936]], "relaxed_in": "r²SCAN", "starting_structure": "a calculated one, made by putting other elements into a structure from the Materials Project or the Crystallography Open Database and relaxing it with the learned potential PET-OMat"}, "values": {"sites": {"Hf1": {"Vzz_1e21_V_per_m2": -1.97, "asymmetry": 0.0, "isotope": "177Hf", "quadrupole_coupling_size_MHz": 161, "highest_NQR_line_MHz": 34.5}, "Hf2": {"Vzz_1e21_V_per_m2": -1.76, "asymmetry": 0.0, "isotope": "177Hf", "quadrupole_coupling_size_MHz": 144, "highest_NQR_line_MHz": 30.8}, "Hf3": {"Vzz_1e21_V_per_m2": null}, "Hf4": {"Vzz_1e21_V_per_m2": -1.64, "asymmetry": 0.0, "isotope": "177Hf", "quadrupole_coupling_size_MHz": 134, "highest_NQR_line_MHz": 28.7}, "Zn": {"Vzz_1e21_V_per_m2": 5.11, "asymmetry": 0.0, "isotope": "67Zn", "quadrupole_coupling_size_MHz": 15.1, "highest_NQR_line_MHz": 4.52}, "Ga1": {"Vzz_1e21_V_per_m2": 10.1, "asymmetry": 0.0, "isotope": "69Ga", "quadrupole_coupling_size_MHz": 41.9, "highest_NQR_line_MHz": 21.0}, "Ga2": {"Vzz_1e21_V_per_m2": 11.3, "asymmetry": 0.0, "isotope": "69Ga", "quadrupole_coupling_size_MHz": 46.8, "highest_NQR_line_MHz": 23.4}, "Ga3": {"Vzz_1e21_V_per_m2": 8.79, "asymmetry": 0.1, "isotope": "69Ga", "quadrupole_coupling_size_MHz": 36.4, "highest_NQR_line_MHz": 18.2}, "Ga4": {"Vzz_1e21_V_per_m2": -3.16, "asymmetry": 0.4, "isotope": "69Ga", "quadrupole_coupling_size_MHz": 13.1, "highest_NQR_line_MHz": 6.72}, "Ga5": {"Vzz_1e21_V_per_m2": 9.31, "asymmetry": 0.11, "isotope": "69Ga", "quadrupole_coupling_size_MHz": 38.5, "highest_NQR_line_MHz": 19.3}, "Ga6": {"Vzz_1e21_V_per_m2": -3.22, "asymmetry": 0.04, "isotope": "69Ga", "quadrupole_coupling_size_MHz": 13.3, "highest_NQR_line_MHz": 6.67}, "Al": {"Vzz_1e21_V_per_m2": 3.52, "asymmetry": 0.0, "Vzz_axis": "along c", "isotope": "27Al", "quadrupole_coupling_size_MHz": 12.5, "highest_NQR_line_MHz": 3.75}}}, "ground_state": {"method": "r²SCAN", "program": "dft", "energy_above_hull_meV_per_atom": 24, "magnetic_order": "none"}, "notes_on_the_results": {"notes": ["In 10²¹ V/m², Vzz comes out as +0.33 (asymmetry 0.00) at Hf3. That isn't given as a value, since it changes much with the k-points.", "By Löwdin's projections, Al's p orbital along the axis of Vzz holds 0.53 electrons, and the two across it 0.72 each on average. These counts move charge from anions to cations, so they compare only between sites with like neighbours, and to about 0.03 electron. In our tests an imbalance of under 0.2 electron followed the gradient poorly.", "At Hf1, Hf2, Hf4, Zn, Ga1, Ga2, Ga3, Ga4, Ga5 and Ga6, a coarser mesh of k-points may change the gradient by up to a quarter, or by 0.04 × 10²¹ V/m² where it is small."]}, "run_times": {"this_property": ["r²SCAN single point with electric field gradients (16 atoms, 768 k-points): 35 s on 16 vCPUs (Intel Xeon).", "r²SCAN single point with electric field gradients (16 atoms, 324 k-points): 53 s on 4 vCPUs (AMD EPYC).", "r²SCAN single point (16 atoms, 324 k-points): 2.3 min on 4 vCPUs (Intel Xeon).", "Together these used 22 vCPU-minutes."]}}